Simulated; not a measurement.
{"formula": "Rb2Li14Pb3O14", "space_group": "Immm", "property": "point defect", "of": {"defect": "Rb vacancy"}, "method": {"name": "r²SCAN supercell at one k-point, searched from several starting structures in PBEsol, corrected for its size, and set against HSE06's band edges", "program": "VASP 6.6.1, with our DFT code for the band edges and the permittivity, and pydefect 0.10.1 for the correction", "known_error": "This sort of defect wasn't checked systematically, but donors' levels deeper than 0.1 eV were 0.4 eV from measured ones on average, and anion vacancies' 0.6 eV, and localised holes were up to 0.8 eV too deep; formation energies were 0.5 eV off for Schottky and Frenkel pairs, nearly all in halides, and a like calculation of neutral oxygen vacancies was 0.8 eV off."}, "notes": ["Charges from +1 to −1 were calculated, in a supercell of 132 atoms whose images lie 10.8 Å apart. There, at one mean-value k-point, away from Γ, VASP relaxed seven defect structures with PBEsol, and then, with r²SCAN, the best at each charge that the defect held. A relaxation stops, often at its first step in the second functional, once it is predicted to gain under 4 meV more in the first or 8 meV in the second, and that gain is counted. One that runs out of steps may have up to 50 meV left. The size correction (after Kumagai and Oba) uses a static permittivity of 8.5 to 14.4 by axis.", "Only the nearest neighbours are listed, so longer bonds may be left out. In such a compound of Pb, HSE06's gap may be too wide as well as too narrow, and the levels' depths err with it. The edges' error also passes into the formation energies of charged states, and of those with a shallow or localised carrier.", "The remaining notes are on the crystal's structure and ground state.", "The gap in r²SCAN is typically 20 to 30% too narrow, by our tests."], "caution": "Some of these results are doubtful; see the notes after them.", "values": {"host_band_gap_eV": 3.42, "stable_charges": [0, -1], "further_charges_may_be_stable": true, "transition_levels": [{"charges": "0/-1", "above_valence_band_eV": 0.94, "below_conduction_band_eV": 2.48, "kind": "hole localised at the defect"}], "formation_energy_with_fermi_level_at_valence_band_top_eV": {"0": 1.57, "-1": 2.52}, "formation_energy_with_fermi_level_in_mid_gap_eV": 0.8, "growth_for_these_energies": {"favours_the_defect": "most", "chemical_potentials_from_elements_at_0_K_eV": {"Rb": -2.03}, "in_equilibrium_with": ["O₂ gas at 1000 K and 1 bar", "solid Li₄PbO₄ from the Materials Project", "solid Li₈PbO₆ from the Materials Project"]}, "opposite_growth": {"chemical_potentials_from_elements_at_0_K_eV": {"Rb": -1.36}, "in_equilibrium_with": ["solid Rb₂Li₂PbO₄ from Alexandria", "solid Li₂O from the Materials Project", "solid Rb₂Pb₂O₃ from the Materials Project"], "adds_to_formation_energy_eV": 0.67}, "unpaired_electrons": {"0": 1, "-1": 0}, "capture_of_a_carrier": {"charge_before": 0, "captures": "electron", "zero_phonon_line_eV": 2.48, "relaxation_energy_eV": 1.05, "mean_phonon_energy_meV": 60, "huang_rhys_factor": null, "classical_barrier_to_nonradiative_capture_eV": 0.49, "emission_peak_if_radiative_eV": 1.44, "emission_width_at_300_K_eV": 0.65}}, "structure": {"cell": {"a": 7.27, "b": 7.958, "c": 12.837}, "sites": [["Rb", "4e", 0.2671, 0, 0], ["Li", "4g", 0, 0.3421, 0], ["Li", "8l", 0, 0.3547, 0.2688], ["Li", "16o", 0.2273, 0.344, 0.1345], ["Pb", "2c", 0.5, 0.5, 0], ["Pb", "4i", 0, 0, 0.228], ["O", "4f", 0.2048, 0.5, 0], ["O", "8l", 0, 0.187, 0.3728], ["O", "8l", 0, 0.2184, 0.1289], ["O", "8m", 0.2915, 0, 0.2497]], "relaxed_in": "r²SCAN", "starting_structure": "a calculated one from the Materials Project"}, "ground_state": {"method": "r²SCAN", "program": "our DFT code", "energy_above_hull_meV_per_atom": 0, "magnetic_order": "none"}, "notes_on_the_results": {"notes": ["Aligned by the mean electrostatic potential, HSE06's valence-band top lies 0.65 eV below r²SCAN's, and its conduction-band bottom 0.22 eV above r²SCAN's, whose gap is 2.55 eV with the supercell's settings. These values leave out spin–orbit coupling, which widens the ground state's gap by 0.02 eV. Unless it is said below, a deep level stays put while those edges move, so its depth changes by that edge's shift.", "At the level (0/−1) the hole is localised on a single O (one with 4 Li and 1 Pb neighbours). Its energy is taken from the orbital that it empties, in the distorted cell with that orbital filled, since r²SCAN would spread it out, and moves with the valence-band top from r²SCAN to HSE06. It isn't known whether the defect can turn positive, since no starting structure put a second hole into the first one's distortion.", "At a charge of −1, one Rb atom nearby moves 1.6 Å, to lie between two empty sites, and then has 8 O at 2.99 to 3.58 Å and 4 Li at 3.23 Å. At a charge of 0 the defect has the localised hole. 78% of its orbital is on one O. The O's 4 bonds to Li, of 1.93 Å, lengthen by between 0.06 and 0.09 Å, and its bond to Pb, of 2.14 Å, lengthens by 0.17 Å. Farther out, one Rb at 3.58 Å moves most, by 1.01 Å.", "At a charge of 0 the defect can capture an electron from the conduction-band bottom, which frees 2.48 eV. The atoms then move, by 9.7 amu^½ Å in mass-weighted distance, and give 1.05 eV to phonons, so the emission peaks at 1.44 eV. Of that relaxation, 0.32 eV is the correction for the cell's size, mostly for the ions' polarisation beyond it. The motion and its forces are only those within the cell. By the forces that set off that motion, the phonons' mean energy is 60 meV, and so the Huang–Rhys factor is 17. That makes the band 0.59 eV wide at half its height in the cold, and 0.65 eV at 300 K. The two states' parabolas cross 0.49 eV up, which is the classical barrier to capture without light. Any error in HSE06's gap passes into these energies. Stiff modes rule the phonons' mean energy, and far softer ones the atoms' motion, so that Huang–Rhys factor can't be trusted. The electron is taken from its band's edge, though by this method it first traps itself in this crystal, by 0.41 eV, which would lower the zero-phonon line by as much. In our tests in GaN, this method's emission peaks were 0.15 to 0.9 eV too low.", "By this method a hole also traps itself in the perfect crystal, by 0.61 eV, so no more than the rest of its depth binds it to the defect.", "O₂ is taken as no richer than at 1000 K and 1 bar, and all else is at 0 K. With the Fermi level less than 0.91 eV below the conduction-band bottom its energy is below zero, so it would form until it had pushed the Fermi level back."]}, "run_times": {"this_property": ["Our DFT code, r²SCAN single point (33 atoms, 32 k-points): 19 s on 4 vCPUs (AMD EPYC).", "Our DFT code, HSE06 single point with band energies (33 atoms, 32 k-points, bands at 2 k-points): 2.3 min on 16 vCPUs (AMD EPYC).", "Our DFT code, r²SCAN single point with band energies (33 atoms, 4×4×4 k-mesh, bands at 4 k-points): 7 s on 16 vCPUs (AMD EPYC).", "Our DFT code, r²SCAN DFPT Γ-point phonons, permittivity and Born charges with their ground state (33 atoms, 48 k-points, further k-points of its own for the field's response): 89 s on 16 vCPUs (AMD EPYC).", "pydefect, finite-size charge corrections, 14 runs: 2 to 8 s each on 4 vCPUs (AMD EPYC), summing to 58 s.", "Its runs, timed or not, include those on the perfect crystal, and any on an element, but not those behind its hull of competing phases."]}}